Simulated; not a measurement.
{"formula": "La5RuAg", "space_group": "C2/c", "property": "relaxed structure and formation energy", "method": {"name": "r²SCAN", "program": "dft", "known_error": "On alloys and other crystals with few anions or none in our tests, it missed measured formation enthalpies by 0.05 eV per atom and volumes by 1.5% on average. Its competing phases and elements may have used any of our builds. Put on one zero, their energies agreed within 0.13 meV per atom in nine of ten, but about one magnetic run in fifty ended in another state."}, "notes": ["A learned potential took the relaxation's first steps, and DFT finished it. No distortion of lower symmetry was looked for, except any that an order of spins or orbitals brings, so the crystal may be unstable against one.", "The hull is built from a list of measured and predicted phases of these elements, in the same method. Most of those were relaxed by a learned potential and then loosely by DFT, which in a few left the potential's cell as it was.", "In our tests the cohesive energies of 22 transition metals missed by 0.4 eV per atom on average, and a compound carries its elements' errors in proportion.", "The states at the Fermi level are averaged over about 0.1 eV.", "A label such as La1 counts that element's sites, in the structure's order.", "The formation energy is relative to double hcp La, hcp Ru and fcc Ag.", "Our list of phases has no other structure of this formula, so none was compared."], "structure": {"cell": {"a": 10.049, "b": 7.38, "c": 12.374, "beta": 107.57}, "sites": [["La", "4e", 0, 0.0282, 0.25], ["La", "8f", 0.119, 0.3205, 0.5591], ["La", "8f", 0.2408, 0.1843, 0.1321], ["Ru", "4a", 0, 0, 0], ["Ag", "4e", 0, 0.4431, 0.25]], "relaxed_in": "r²SCAN", "before_relaxation": {"source": "a calculated one from the Alexandria database", "space_group": "C2/c", "cell": {"a": 10.015, "b": 7.469, "c": 12.26, "beta": 107.46}, "sites": [["La", "4e", 0, 0.0221, 0.25], ["La", "8f", 0.1195, 0.3247, 0.5576], ["La", "8f", 0.2426, 0.1817, 0.1318], ["Ru", "4a", 0, 0, 0], ["Ag", "4e", 0, 0.4349, 0.25]]}}, "values": {"formation_energy_eV_per_atom": -0.146, "energy_above_hull_meV_per_atom": 104, "cohesive_energy_eV_per_atom": 4.26, "band_gap_eV": 0.0, "states_at_fermi_level_per_eV_per_atom": 0.91, "unenhanced_sommerfeld_coefficient_mJ_per_K2_per_mol_of_atoms": 2.15, "density_g_per_cm3": 6.86, "volume_Å3_per_atom": 31.25, "magnetic_order": "none", "dimensions_of_bonding": 3, "is_polar": false, "nearest_neighbours_Å": {"La–Ru": 2.65, "La–Ag": 3.06}, "neighbours": {"La1": "1 Ag at 3.06 Å, 2 Ru at 3.10 Å and 8 La at 3.38 to 4.00 Å", "La2": "1 Ru at 2.65 Å, 2 Ag at 3.43 and 3.76 Å and 11 La at 3.53 to 4.24 Å", "La3": "1 Ru at 2.83 Å, 2 Ag at 3.13 and 3.71 Å and 7 La at 3.38 to 3.94 Å", "Ru": "6 La (2 at 2.65, 2 at 2.83 and 2 at 3.10 Å) [octahedron, uneven bonds, angles 69 to 111°]", "Ag": "9 La at 3.06 to 3.76 Å"}, "lowest_mixture_of_other_formulas": [{"formula": "La4Ru", "space_group": "I4_1/amd", "share_of_atoms": 0.714, "formation_energy_eV_per_atom": -0.244, "structure_is_from": "Alexandria"}, {"formula": "LaAg", "space_group": "Pnma", "share_of_atoms": 0.286, "formation_energy_eV_per_atom": -0.268, "structure_is_by_analogy": true}], "energy_above_that_mixture_meV_per_atom": 104}, "notes_on_the_results": {"notes": ["No lower state came from starting with parallel or opposed spins."]}, "run_times": {"relaxation_and_ground_state": ["The learned potential PET-MAD, first guess at the structure, which DFT may not use (14 atoms): 9 s on 4 vCPUs (AMD EPYC).", "r²SCAN single point, 2 runs (14 atoms): 30 s (72 k-points, light settings) and 2.2 min (24 k-points, spin-polarised) on 4 vCPUs (Intel Xeon).", "r²SCAN single point, 17 runs (14 atoms): from 15 s to 99 s (both of those: 72 k-points, spin-polarised, light settings) on 16 vCPUs, summing to 13 min.", "r²SCAN relaxation (14 atoms, 96 k-points, 7 steps): 23 s on 16 vCPUs (Intel Xeon).", "r²SCAN single point with band energies (14 atoms, 120 k-points, bands at 164 k-points): 54 s on 16 vCPUs (Intel Xeon).", "Together these used 4.0 vCPU-hours."]}}